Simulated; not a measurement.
{"formula": "ZrO2", "space_group": "Fm-3m", "property": "Seebeck coefficient against doping and temperature", "of": {"carriers": "holes"}, "method": {"name": "Boltzmann equation at a constant relaxation time, on r²SCAN's bands with spin–orbit coupling", "program": "The DFT code and BoltzTraP2 26.3.1"}, "notes": ["BoltzTraP2 interpolated the bands from 232 k-points that symmetry leaves distinct, and misses further points near the edges by about 1 meV.", "Each mass is that of one parabolic band with as many holes and the same conductivity or Seebeck coefficient.", "While one sign of carrier conducts, the coefficient depends on how the relaxation time changes with energy, and not on its length. The second set of values has scattering in proportion to the density of states, which in doped crystals missed measurements by more, nearly always falling short, and sometimes had the wrong sign.", "Doping only moves the Fermi level in the static crystal's bands, which is crude at 10²¹ per cm³. Phonon drag and polarons are left out, and whether the crystal can be so doped or so heated isn't calculated.", "The remaining notes are on the crystal's structure and ground state.", "A real form can lie above another if it is made at high pressure or temperature. DFT can also misrank two forms, as r²SCAN puts rutile above anatase, and hcp Co above bcc.", "The gap in r²SCAN is typically 20 to 30% too narrow, by our tests."], "caution": "Some of these results are doubtful; see the notes after them.", "structure": {"cell": {"a": 5.089}, "sites": [["Zr", "4a", 0, 0, 0], ["O", "8c", 0.25, 0.25, 0.25]], "relaxed_in": "r²SCAN", "starting_structure": "a measured one from the Crystallography Open Database"}, "values": {"net_doping_per_cm3": [1e+18, 1e+19, 1e+20, 1e+21], "seebeck_coefficient_microvolt_per_K": {"300 K": [628, 430, 238, 85], "600 K": [722, 524, 328, 150], "900 K": [779, 581, 384, 198]}, "seebeck_coefficient_with_scattering_by_density_of_states_microvolt_per_K": {"300 K": [576, 379, 191, 50], "600 K": [668, 470, 275, 106], "900 K": [724, 525, 329, 148]}, "conductivity_over_relaxation_time_1e18_per_ohm_m_s": {"300 K": [0.039, 0.39, 3.8, 37], "600 K": [0.037, 0.37, 3.7, 36], "900 K": [0.036, 0.36, 3.6, 35]}, "fermi_level_below_the_valence_band_top_eV": {"300 K": [-0.12, -0.06, 0.0, 0.12], "600 K": [-0.3, -0.18, -0.06, 0.1], "900 K": [-0.51, -0.33, -0.15, 0.06]}, "conductivity_mass_in_electron_masses": {"300 K": [0.73, 0.73, 0.73, 0.76], "600 K": [0.76, 0.76, 0.76, 0.78], "900 K": [0.79, 0.79, 0.79, 0.81]}, "seebeck_mass_in_electron_masses": {"300 K": [2.8, 2.8, 2.8, 3.0], "600 K": [2.9, 2.9, 3.0, 3.0], "900 K": [3.1, 3.1, 3.1, 3.1]}, "highest_power_factor_over_relaxation_time_1e10_W_per_m_K2_s": {"300 K": 28, "600 K": 81, "900 K": 140}, "doping_at_that_power_factor_per_cm3": {"300 K": 4e+20, "600 K": 1e+21, "900 K": 1e+21}, "seebeck_coefficient_at_that_power_factor_microvolt_per_K": {"300 K": 129, "600 K": 150, "900 K": 198}, "gap_of_these_bands_eV": 3.89}, "ground_state": {"method": "r²SCAN", "program": "dft", "energy_above_hull_meV_per_atom": 56, "magnetic_order": "none"}, "notes_on_the_results": {"notes": ["The bands have a gap of 3.89 eV, against a gap of 3.89 eV without spin–orbit coupling.", "Within 0.3 eV of their top, the valence bands have maxima at X (3 valleys). Valleys with a barrier of under 15 meV between them count as one.", "The highest power factor is sought among the dopings of 10¹⁷ to 10²¹ per cm³ that give the coefficient the carriers' own sign, and leave the Fermi level within 0.5 eV of the gap. At 600 and 900 K it is still rising at one of those limits.", "The remaining notes are on the crystal's structure and ground state.", "The crystal lies 56 meV per atom above another structure of this formula, a measured one (COD 2300296) in space group P2_1/c."], "on_the_method": {"known_error": "In our only tests with gaps over 1 eV in r²SCAN, on three oxides and TiCoSb, whose gaps reach 2.2 eV, it fell short of all 14 measured coefficients, typically by a third."}}, "run_times": {"this_property": ["r²SCAN+SOC single point with band energies, 3 runs (3 atoms, 7×7×7 k-mesh): from 3 s (bands at 56 k-points) to 7 s (bands at 118 k-points) on 4 vCPUs, summing to 14 s.", "BoltzTraP2, band interpolation and Boltzmann transport (3 atoms, 5 bands, 232 irreducible k-points): 10 s on 4 vCPUs (AMD EPYC).", "BoltzTraP2, band interpolation and search for valleys (3 atoms, 5 bands, 232 irreducible k-points): 6 s on 4 vCPUs (AMD EPYC).", "Together these used 2.0 vCPU-minutes."]}}